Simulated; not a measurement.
{"series": "exchange with a surface group, as the reaction changes (crystal: GaP; face: (110); cover of the other sites: none; other atom's group: H; at a surface Ga atom)", "what_changes": "the reaction", "about": "These values are gathered from the members' own records, and the series may have further members that aren't given here. A pair of members is compared in the methods that have both. The methods disagree on it if two put it in opposite orders, each by more than any stated margin, and it's otherwise too close to tell if one is within that margin. Signs are counted likewise. A percentage is null where the mean size is within the margin. Agreement between methods doesn't show that they're right.", "quantities": [{"quantity": "the barrier from the lowest earlier minimum on the surface to the saddle, in eV", "methods_and_checks": ["Plane-wave PAW DFT on slabs in VASP 6.6.1, with no zero-point terms. A learned potential proposed the structures, r²SCAN+rVV10 converged them, and any other method is a single point on those. This sort of step hasn't been checked against measurements. Where 17 of our saddles' energies from the gas were set against experiments, mostly for small molecules on silicon and metals, r²SCAN+rVV10 was off by 0.38 eV on average (70% of their mean size), and too low in 16. On the same structures the error was 0.30 eV (55%) in rev-vdW-DF2, 0.28 eV (51%) in RPBE. These checks, and any counts of repeated searches, are from calculations in our DFT code, another code. On our DFT code's structures for 81 cases, VASP's barriers and energies differed from that code's by a mean 0.016 eV in r²SCAN+rVV10 (1.4% of their mean size), by 0.009 eV or less in HSE06-D3(BJ) and RPBE (under 1%), and by 0.031 eV in rev-vdW-DF2 (3%). In the 38 quickest of 64 cases that were repeated whole, r²SCAN+rVV10's values differed by a median 0.013 eV (1%). But three of those searches ended with another path or site, and had values up to fourfold, or 1.5 eV, apart. RPBE has no dispersion term, so can put a state that dispersion binds, as it does a large adsorbed molecule, far too high. The methods' agreement is therefore also counted without it."], "members": [{"member": "AsH₂C(CH₃)₃(g) + CH₃* → AsHC(CH₃)₃* + CH₄(g)", "r²SCAN+rVV10": 1.17, "HSE06-D3(BJ)": 1.26, "rev-vdW-DF2": 1.14, "RPBE": 1.17}, {"member": "AsH₂C(CH₃)₃(g) + Cl* → AsHC(CH₃)₃* + HCl(g)", "note": "The path rises with no saddle."}, {"member": "AsH₃(g) + CH₃* → AsH₂* + CH₄(g)", "r²SCAN+rVV10": 1.01, "HSE06-D3(BJ)": 1.07, "rev-vdW-DF2": 1.01, "RPBE": 1.13}, {"member": "AsH₃(g) + Cl* → AsH₂* + HCl(g)", "note": "Its own record lists a doubt. It counts from the gas bound at another site.", "r²SCAN+rVV10": 1.38, "HSE06-D3(BJ)": 1.42, "rev-vdW-DF2": 1.23, "RPBE": 1.12}, {"member": "H₂(g) + CH₃* → H* + CH₄(g)", "note": "Its own record lists a doubt.", "r²SCAN+rVV10": 1.28, "HSE06-D3(BJ)": 1.36, "rev-vdW-DF2": 1.3, "RPBE": 1.43}, {"member": "H₂(g) + Cl* → H* + HCl(g)", "note": "Only a part of the step has a saddle."}, {"member": "PH₃(g) + CH₃* → PH₂* + CH₄(g)", "r²SCAN+rVV10": 1.13, "HSE06-D3(BJ)": 1.17, "rev-vdW-DF2": 1.1, "RPBE": 1.19}, {"member": "PH₃(g) + Cl* → PH₂* + HCl(g)", "note": "Its own record lists a doubt. It counts from the gas bound at another site. In its lowest product the fragment is on a neighbouring Ga atom, and the group's own site is bare, so the reaction energy includes any difference between those sites. Its saddle is very loose, or another motion's.", "r²SCAN+rVV10": 1.74, "HSE06-D3(BJ)": 1.76, "rev-vdW-DF2": 1.58, "RPBE": 1.43}], "agreement": {"margin": 0.03, "all methods but RPBE": {"on_each_member's_sign": {"agree": 6, "disagree": 0}, "on_each_pair's_order": {"agree": 14, "disagree": 1}}, "all methods": {"on_each_member's_sign": {"agree": 6, "disagree": 0}, "on_each_pair's_order": {"agree": 9, "disagree": 3, "too_close_to_tell": 3}}, "HSE06-D3(BJ) against r²SCAN+rVV10": {"on_each_member's_sign": {"agree": 6, "disagree": 0}, "on_each_pair's_order": {"agree": 15, "disagree": 0}, "mean_difference": 0.055, "mean_absolute_difference_as_percent_of_the_mean_size": 4.3, "mean_absolute_difference_in_changes_between_members_as_percent_of_their_mean_size": 10.9}, "rev-vdW-DF2 against r²SCAN+rVV10": {"on_each_member's_sign": {"agree": 6, "disagree": 0}, "on_each_pair's_order": {"agree": 14, "disagree": 1}, "mean_difference": -0.0583, "mean_absolute_difference_as_percent_of_the_mean_size": 5.1, "mean_absolute_difference_in_changes_between_members_as_percent_of_their_mean_size": 29.9}, "RPBE against r²SCAN+rVV10": {"on_each_member's_sign": {"agree": 6, "disagree": 0}, "on_each_pair's_order": {"agree": 9, "disagree": 3, "too_close_to_tell": 3}, "mean_difference": -0.04, "mean_absolute_difference_as_percent_of_the_mean_size": 11.7, "mean_absolute_difference_in_changes_between_members_as_percent_of_their_mean_size": 77.6}}}, {"quantity": "the largest rise on the whole way from the reactants to the products, any desorption included, in eV", "methods_and_checks": ["Plane-wave PAW DFT on slabs in VASP 6.6.1, with no zero-point terms. A learned potential proposed the structures, r²SCAN+rVV10 converged them, and any other method is a single point on those. This sort of step hasn't been checked against measurements. Where 17 of our saddles' energies from the gas were set against experiments, mostly for small molecules on silicon and metals, r²SCAN+rVV10 was off by 0.38 eV on average (70% of their mean size), and too low in 16. On the same structures the error was 0.30 eV (55%) in rev-vdW-DF2, 0.28 eV (51%) in RPBE. These checks, and any counts of repeated searches, are from calculations in our DFT code, another code. On our DFT code's structures for 81 cases, VASP's barriers and energies differed from that code's by a mean 0.016 eV in r²SCAN+rVV10 (1.4% of their mean size), by 0.009 eV or less in HSE06-D3(BJ) and RPBE (under 1%), and by 0.031 eV in rev-vdW-DF2 (3%). In the 38 quickest of 64 cases that were repeated whole, r²SCAN+rVV10's values differed by a median 0.013 eV (1%). But three of those searches ended with another path or site, and had values up to fourfold, or 1.5 eV, apart. RPBE has no dispersion term, so can put a state that dispersion binds, as it does a large adsorbed molecule, far too high. The methods' agreement is therefore also counted without it."], "members": [{"member": "AsH₂C(CH₃)₃(g) + CH₃* → AsHC(CH₃)₃* + CH₄(g)", "r²SCAN+rVV10": 1.17, "HSE06-D3(BJ)": 1.26, "rev-vdW-DF2": 1.14, "RPBE": 1.17}, {"member": "AsH₂C(CH₃)₃(g) + Cl* → AsHC(CH₃)₃* + HCl(g)", "note": "No saddle was found.", "r²SCAN+rVV10": 1.86, "HSE06-D3(BJ)": 1.93, "rev-vdW-DF2": 1.65, "RPBE": 1.13}, {"member": "AsH₃(g) + CH₃* → AsH₂* + CH₄(g)", "r²SCAN+rVV10": 1.01, "HSE06-D3(BJ)": 1.07, "rev-vdW-DF2": 1.01, "RPBE": 1.13}, {"member": "AsH₃(g) + Cl* → AsH₂* + HCl(g)", "note": "Its own record lists a doubt. It counts from the gas bound at another site.", "r²SCAN+rVV10": 1.8, "HSE06-D3(BJ)": 1.88, "rev-vdW-DF2": 1.6, "RPBE": 1.13}, {"member": "H₂(g) + CH₃* → H* + CH₄(g)", "note": "Its own record lists a doubt.", "r²SCAN+rVV10": 1.28, "HSE06-D3(BJ)": 1.36, "rev-vdW-DF2": 1.3, "RPBE": 1.49}, {"member": "H₂(g) + Cl* → H* + HCl(g)", "note": "Its own record lists a doubt.", "r²SCAN+rVV10": 1.24, "HSE06-D3(BJ)": 1.25, "rev-vdW-DF2": 1.17, "RPBE": 0.81}, {"member": "PH₃(g) + CH₃* → PH₂* + CH₄(g)", "r²SCAN+rVV10": 1.13, "HSE06-D3(BJ)": 1.17, "rev-vdW-DF2": 1.1, "RPBE": 1.19}, {"member": "PH₃(g) + Cl* → PH₂* + HCl(g)", "note": "Its own record lists a doubt. It counts from the gas bound at another site. In its lowest product the fragment is on a neighbouring Ga atom, and the group's own site is bare, so the reaction energy includes any difference between those sites.", "r²SCAN+rVV10": 2.15, "HSE06-D3(BJ)": 2.19, "rev-vdW-DF2": 1.93, "RPBE": 1.43}], "agreement": {"margin": 0.03, "all methods but RPBE": {"on_each_member's_sign": {"agree": 8, "disagree": 0}, "on_each_pair's_order": {"agree": 27, "disagree": 0, "too_close_to_tell": 1}}, "all methods": {"on_each_member's_sign": {"agree": 8, "disagree": 0}, "on_each_pair's_order": {"agree": 14, "disagree": 10, "too_close_to_tell": 4}}, "HSE06-D3(BJ) against r²SCAN+rVV10": {"on_each_member's_sign": {"agree": 8, "disagree": 0}, "on_each_pair's_order": {"agree": 27, "disagree": 0, "too_close_to_tell": 1}, "mean_difference": 0.0587, "mean_absolute_difference_as_percent_of_the_mean_size": 4.0, "mean_absolute_difference_in_changes_between_members_as_percent_of_their_mean_size": 6.6}, "rev-vdW-DF2 against r²SCAN+rVV10": {"on_each_member's_sign": {"agree": 8, "disagree": 0}, "on_each_pair's_order": {"agree": 27, "disagree": 0, "too_close_to_tell": 1}, "mean_difference": -0.0925, "mean_absolute_difference_as_percent_of_the_mean_size": 6.7, "mean_absolute_difference_in_changes_between_members_as_percent_of_their_mean_size": 24.2}, "RPBE against r²SCAN+rVV10": {"on_each_member's_sign": {"agree": 8, "disagree": 0}, "on_each_pair's_order": {"agree": 14, "disagree": 10, "too_close_to_tell": 4}, "mean_difference": -0.27, "mean_absolute_difference_as_percent_of_the_mean_size": 25.3, "mean_absolute_difference_in_changes_between_members_as_percent_of_their_mean_size": 98.8}}}, {"quantity": "the saddle's energy from the gas, in eV", "methods_and_checks": ["Plane-wave PAW DFT on slabs in VASP 6.6.1, with no zero-point terms. A learned potential proposed the structures, r²SCAN+rVV10 converged them, and any other method is a single point on those. This sort of step hasn't been checked against measurements. Where 17 of our saddles' energies from the gas were set against experiments, mostly for small molecules on silicon and metals, r²SCAN+rVV10 was off by 0.38 eV on average (70% of their mean size), and too low in 16. On the same structures the error was 0.30 eV (55%) in rev-vdW-DF2, 0.28 eV (51%) in RPBE. These checks, and any counts of repeated searches, are from calculations in our DFT code, another code. On our DFT code's structures for 81 cases, VASP's barriers and energies differed from that code's by a mean 0.016 eV in r²SCAN+rVV10 (1.4% of their mean size), by 0.009 eV or less in HSE06-D3(BJ) and RPBE (under 1%), and by 0.031 eV in rev-vdW-DF2 (3%). In the 38 quickest of 64 cases that were repeated whole, r²SCAN+rVV10's values differed by a median 0.013 eV (1%). But three of those searches ended with another path or site, and had values up to fourfold, or 1.5 eV, apart. RPBE has no dispersion term, so can put a state that dispersion binds, as it does a large adsorbed molecule, far too high. The methods' agreement is therefore also counted without it."], "members": [{"member": "AsH₂C(CH₃)₃(g) + CH₃* → AsHC(CH₃)₃* + CH₄(g)", "r²SCAN+rVV10": -0.01, "HSE06-D3(BJ)": -0.15, "rev-vdW-DF2": 0.13, "RPBE": 1.07}, {"member": "AsH₂C(CH₃)₃(g) + Cl* → AsHC(CH₃)₃* + HCl(g)", "note": "The path rises with no saddle."}, {"member": "AsH₃(g) + CH₃* → AsH₂* + CH₄(g)", "r²SCAN+rVV10": 0.2, "HSE06-D3(BJ)": 0.08, "rev-vdW-DF2": 0.34, "RPBE": 1.0}, {"member": "AsH₃(g) + Cl* → AsH₂* + HCl(g)", "note": "Its own record lists a doubt.", "r²SCAN+rVV10": 0.41, "HSE06-D3(BJ)": 0.26, "rev-vdW-DF2": 0.42, "RPBE": 0.87}, {"member": "H₂(g) + CH₃* → H* + CH₄(g)", "note": "Its own record lists a doubt.", "r²SCAN+rVV10": 1.18, "HSE06-D3(BJ)": 1.23, "rev-vdW-DF2": 1.22, "RPBE": 1.49}, {"member": "H₂(g) + Cl* → H* + HCl(g)", "note": "Only a part of the step has a saddle."}, {"member": "PH₃(g) + CH₃* → PH₂* + CH₄(g)", "r²SCAN+rVV10": 0.18, "HSE06-D3(BJ)": 0.1, "rev-vdW-DF2": 0.28, "RPBE": 0.94}, {"member": "PH₃(g) + Cl* → PH₂* + HCl(g)", "note": "Its own record lists a doubt. In its lowest product the fragment is on a neighbouring Ga atom, and the group's own site is bare, so the reaction energy includes any difference between those sites. Its saddle is very loose, or another motion's.", "r²SCAN+rVV10": 0.58, "HSE06-D3(BJ)": 0.47, "rev-vdW-DF2": 0.57, "RPBE": 1.0}], "agreement": {"margin": 0.03, "all methods but RPBE": {"on_each_member's_sign": {"agree": 5, "disagree": 1}, "on_each_pair's_order": {"agree": 14, "disagree": 0, "too_close_to_tell": 1}}, "all methods": {"on_each_member's_sign": {"agree": 5, "disagree": 1}, "on_each_pair's_order": {"agree": 7, "disagree": 6, "too_close_to_tell": 2}}, "HSE06-D3(BJ) against r²SCAN+rVV10": {"on_each_member's_sign": {"agree": 5, "disagree": 0, "too_close_to_tell": 1}, "on_each_pair's_order": {"agree": 14, "disagree": 0, "too_close_to_tell": 1}, "mean_difference": -0.0917, "mean_absolute_difference_as_percent_of_the_mean_size": 25.4, "mean_absolute_difference_in_changes_between_members_as_percent_of_their_mean_size": 16.2}, "rev-vdW-DF2 against r²SCAN+rVV10": {"on_each_member's_sign": {"agree": 5, "disagree": 0, "too_close_to_tell": 1}, "on_each_pair's_order": {"agree": 14, "disagree": 0, "too_close_to_tell": 1}, "mean_difference": 0.07, "mean_absolute_difference_as_percent_of_the_mean_size": 17.2, "mean_absolute_difference_in_changes_between_members_as_percent_of_their_mean_size": 16.3}, "RPBE against r²SCAN+rVV10": {"on_each_member's_sign": {"agree": 5, "disagree": 0, "too_close_to_tell": 1}, "on_each_pair's_order": {"agree": 7, "disagree": 6, "too_close_to_tell": 2}, "mean_difference": 0.638, "mean_absolute_difference_as_percent_of_the_mean_size": 149.6, "mean_absolute_difference_in_changes_between_members_as_percent_of_their_mean_size": 71.9}}}, {"quantity": "the adsorption energy, in eV", "methods_and_checks": ["Plane-wave PAW DFT on slabs in VASP 6.6.1, with no zero-point terms. A learned potential proposed the structures, r²SCAN+rVV10 converged them, and any other method is a single point on those. This sort of step hasn't been checked against measurements. Where 17 of our saddles' energies from the gas were set against experiments, mostly for small molecules on silicon and metals, r²SCAN+rVV10 was off by 0.38 eV on average (70% of their mean size), and too low in 16. On the same structures the error was 0.30 eV (55%) in rev-vdW-DF2, 0.28 eV (51%) in RPBE. These checks, and any counts of repeated searches, are from calculations in our DFT code, another code. On our DFT code's structures for 81 cases, VASP's barriers and energies differed from that code's by a mean 0.016 eV in r²SCAN+rVV10 (1.4% of their mean size), by 0.009 eV or less in HSE06-D3(BJ) and RPBE (under 1%), and by 0.031 eV in rev-vdW-DF2 (3%). In the 38 quickest of 64 cases that were repeated whole, r²SCAN+rVV10's values differed by a median 0.013 eV (1%). But three of those searches ended with another path or site, and had values up to fourfold, or 1.5 eV, apart. RPBE has no dispersion term, so can put a state that dispersion binds, as it does a large adsorbed molecule, far too high. The methods' agreement is therefore also counted without it."], "members": [{"member": "AsH₂C(CH₃)₃(g) + CH₃* → AsHC(CH₃)₃* + CH₄(g)", "r²SCAN+rVV10": -1.18, "HSE06-D3(BJ)": -1.41, "rev-vdW-DF2": -1.02, "RPBE": -0.1}, {"member": "AsH₂C(CH₃)₃(g) + Cl* → AsHC(CH₃)₃* + HCl(g)", "r²SCAN+rVV10": -1.34, "HSE06-D3(BJ)": -1.58, "rev-vdW-DF2": -1.17, "RPBE": -0.29}, {"member": "AsH₃(g) + CH₃* → AsH₂* + CH₄(g)", "r²SCAN+rVV10": -0.81, "HSE06-D3(BJ)": -0.99, "rev-vdW-DF2": -0.67, "RPBE": -0.13}, {"member": "AsH₃(g) + Cl* → AsH₂* + HCl(g)", "note": "Its own record lists a doubt.", "r²SCAN+rVV10": -0.97, "HSE06-D3(BJ)": -1.16, "rev-vdW-DF2": -0.81, "RPBE": -0.25}, {"member": "H₂(g) + CH₃* → H* + CH₄(g)", "note": "Its own record lists a doubt.", "r²SCAN+rVV10": -0.1, "HSE06-D3(BJ)": -0.13, "rev-vdW-DF2": -0.08, "RPBE": 0.06}, {"member": "H₂(g) + Cl* → H* + HCl(g)", "note": "Its own record lists a doubt. In its adsorbed state a bond of the surface's own has already changed. Its adsorbed state lies past the path's highest saddle, and isn't the one in which the gas first binds.", "r²SCAN+rVV10": -0.14, "HSE06-D3(BJ)": -0.17, "rev-vdW-DF2": -0.11, "RPBE": 0.05}, {"member": "PH₃(g) + CH₃* → PH₂* + CH₄(g)", "r²SCAN+rVV10": -0.95, "HSE06-D3(BJ)": -1.08, "rev-vdW-DF2": -0.82, "RPBE": -0.25}, {"member": "PH₃(g) + Cl* → PH₂* + HCl(g)", "note": "Its own record lists a doubt. In its lowest product the fragment is on a neighbouring Ga atom, and the group's own site is bare, so the reaction energy includes any difference between those sites.", "r²SCAN+rVV10": -1.16, "HSE06-D3(BJ)": -1.29, "rev-vdW-DF2": -1.01, "RPBE": -0.42}], "agreement": {"margin": 0.03, "all methods but RPBE": {"on_each_member's_sign": {"agree": 8, "disagree": 0}, "on_each_pair's_order": {"agree": 25, "disagree": 0, "too_close_to_tell": 3}}, "all methods": {"on_each_member's_sign": {"agree": 6, "disagree": 2}, "on_each_pair's_order": {"agree": 21, "disagree": 4, "too_close_to_tell": 3}}, "HSE06-D3(BJ) against r²SCAN+rVV10": {"on_each_member's_sign": {"agree": 8, "disagree": 0}, "on_each_pair's_order": {"agree": 26, "disagree": 0, "too_close_to_tell": 2}, "mean_difference": -0.145, "mean_absolute_difference_as_percent_of_the_mean_size": 17.4, "mean_absolute_difference_in_changes_between_members_as_percent_of_their_mean_size": 18.1}, "rev-vdW-DF2 against r²SCAN+rVV10": {"on_each_member's_sign": {"agree": 8, "disagree": 0}, "on_each_pair's_order": {"agree": 25, "disagree": 0, "too_close_to_tell": 3}, "mean_difference": 0.12, "mean_absolute_difference_as_percent_of_the_mean_size": 14.4, "mean_absolute_difference_in_changes_between_members_as_percent_of_their_mean_size": 12.0}, "RPBE against r²SCAN+rVV10": {"on_each_member's_sign": {"agree": 6, "disagree": 2}, "on_each_pair's_order": {"agree": 21, "disagree": 3, "too_close_to_tell": 4}, "mean_difference": 0.665, "mean_absolute_difference_as_percent_of_the_mean_size": 80.0, "mean_absolute_difference_in_changes_between_members_as_percent_of_their_mean_size": 73.2}}}, {"quantity": "the reaction energy, in eV", "methods_and_checks": ["Plane-wave PAW DFT on slabs in VASP 6.6.1, with no zero-point terms. A learned potential proposed the structures, r²SCAN+rVV10 converged them, and any other method is a single point on those. This sort of step hasn't been checked against measurements. Where 17 of our saddles' energies from the gas were set against experiments, mostly for small molecules on silicon and metals, r²SCAN+rVV10 was off by 0.38 eV on average (70% of their mean size), and too low in 16. On the same structures the error was 0.30 eV (55%) in rev-vdW-DF2, 0.28 eV (51%) in RPBE. These checks, and any counts of repeated searches, are from calculations in our DFT code, another code. On our DFT code's structures for 81 cases, VASP's barriers and energies differed from that code's by a mean 0.016 eV in r²SCAN+rVV10 (1.4% of their mean size), by 0.009 eV or less in HSE06-D3(BJ) and RPBE (under 1%), and by 0.031 eV in rev-vdW-DF2 (3%). In the 38 quickest of 64 cases that were repeated whole, r²SCAN+rVV10's values differed by a median 0.013 eV (1%). But three of those searches ended with another path or site, and had values up to fourfold, or 1.5 eV, apart. RPBE has no dispersion term, so can put a state that dispersion binds, as it does a large adsorbed molecule, far too high. The methods' agreement is therefore also counted without it."], "members": [{"member": "AsH₂C(CH₃)₃(g) + CH₃* → AsHC(CH₃)₃* + CH₄(g)", "r²SCAN+rVV10": -0.98, "HSE06-D3(BJ)": -1.11, "rev-vdW-DF2": -0.96, "RPBE": -0.61}, {"member": "AsH₂C(CH₃)₃(g) + Cl* → AsHC(CH₃)₃* + HCl(g)", "r²SCAN+rVV10": 0.44, "HSE06-D3(BJ)": 0.27, "rev-vdW-DF2": 0.39, "RPBE": 0.74}, {"member": "AsH₃(g) + CH₃* → AsH₂* + CH₄(g)", "r²SCAN+rVV10": -0.9, "HSE06-D3(BJ)": -0.99, "rev-vdW-DF2": -0.87, "RPBE": -0.82}, {"member": "AsH₃(g) + Cl* → AsH₂* + HCl(g)", "note": "Its own record lists a doubt.", "r²SCAN+rVV10": 0.51, "HSE06-D3(BJ)": 0.38, "rev-vdW-DF2": 0.48, "RPBE": 0.54}, {"member": "H₂(g) + CH₃* → H* + CH₄(g)", "note": "Its own record lists a doubt.", "r²SCAN+rVV10": -0.32, "HSE06-D3(BJ)": -0.31, "rev-vdW-DF2": -0.28, "RPBE": -0.52}, {"member": "H₂(g) + Cl* → H* + HCl(g)", "note": "Its own record lists a doubt.", "r²SCAN+rVV10": 1.1, "HSE06-D3(BJ)": 1.08, "rev-vdW-DF2": 1.06, "RPBE": 0.8}, {"member": "PH₃(g) + CH₃* → PH₂* + CH₄(g)", "r²SCAN+rVV10": -0.7, "HSE06-D3(BJ)": -0.76, "rev-vdW-DF2": -0.69, "RPBE": -0.65}, {"member": "PH₃(g) + Cl* → PH₂* + HCl(g)", "note": "Its own record lists a doubt. In its lowest product the fragment is on a neighbouring Ga atom, and the group's own site is bare, so the reaction energy includes any difference between those sites.", "r²SCAN+rVV10": 0.71, "HSE06-D3(BJ)": 0.61, "rev-vdW-DF2": 0.66, "RPBE": 0.7}], "agreement": {"margin": 0.03, "all methods but RPBE": {"on_each_member's_sign": {"agree": 8, "disagree": 0}, "on_each_pair's_order": {"agree": 28, "disagree": 0}}, "all methods": {"on_each_member's_sign": {"agree": 8, "disagree": 0}, "on_each_pair's_order": {"agree": 24, "disagree": 4}}, "HSE06-D3(BJ) against r²SCAN+rVV10": {"on_each_member's_sign": {"agree": 8, "disagree": 0}, "on_each_pair's_order": {"agree": 28, "disagree": 0}, "mean_difference": -0.0863, "mean_absolute_difference_as_percent_of_the_mean_size": 12.5, "mean_absolute_difference_in_changes_between_members_as_percent_of_their_mean_size": 7.5}, "rev-vdW-DF2 against r²SCAN+rVV10": {"on_each_member's_sign": {"agree": 8, "disagree": 0}, "on_each_pair's_order": {"agree": 28, "disagree": 0}, "mean_difference": -0.00875, "mean_absolute_difference_as_percent_of_the_mean_size": 4.8, "mean_absolute_difference_in_changes_between_members_as_percent_of_their_mean_size": 4.6}, "RPBE against r²SCAN+rVV10": {"on_each_member's_sign": {"agree": 8, "disagree": 0}, "on_each_pair's_order": {"agree": 24, "disagree": 4}, "mean_difference": 0.04, "mean_absolute_difference_as_percent_of_the_mean_size": 23.7, "mean_absolute_difference_in_changes_between_members_as_percent_of_their_mean_size": 27.7}}}]}